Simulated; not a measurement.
{"material": "amorphous La₁₇Ta₁₃Bi₁₂Te₅₈ oxide", "family": "optical oxide films and glasses", "design": {"base": "Te", "second": "Ta", "second_percent": 13, "third": "La", "third_percent": 17, "fourth": "Bi", "fourth_percent": 12}, "nominal_atomic_percent": {"Bi": 4.11, "La": 5.82, "O": 65.75, "Ta": 4.45, "Te": 19.86}, "method": "One cell of this glass, which learned potentials quenched from the melt and DFT then relaxed. One cell's values scatter about the glass's. Springs kept the hot anions from pairing. So fast a quench leaves more disorder than a real glass has, and the composition may really crystallise or unmix. VASP then calculated the cells in r²SCAN+rVV10 at one k-point, without spin. A cell counts as relaxed if no force is over 0.15 eV/Å. A learned potential proposes how the ions follow a strain or a field, and directions in which it slides are pinned. That can leave one cell's modulus a fifth too high. The moduli are Voigt's averages, an upper bound. Neighbours are counted within 1.32 times the cation's usual distance to its three nearest anions, and their means are over the cations. The mean bond length averages each kind of bond's median. The formation energy is from the elements' crystals and molecules, whose runs had their own cutoff and k-meshes, with no correction. The electrons' responses are plain r²SCAN's. The spectrum is of independent electrons on a finer mesh, with the empty bands raised by HSE06's shift. Tauc's line is fitted where α is 30,000 to 200,000 per cm, and no gap is given where it ends well below the cells' lowest transitions. The index is at 633 nm, from ε∞ in a finite field, with that spectrum's dispersion.", "check_against_measurements": {"summary": "Against measurements on dense films and bulk glasses of oxides and oxynitrides, this method's mean error, and its root-mean-square error in a change, were: density 1% low and 5% (45 cases); Young's modulus 18% low and 21% (29 cases); index 1% high and 3% (34 cases); dielectric constant κ 3% low and 37% (76 cases); Tauc gap 13% low and 23% (31 cases, and 1 with no value). Over amorphous materials of all sorts, they were 1% high and 2% for 50 bond lengths, and 1% high and 13% for 53 coordination numbers. No formation energy or thermal conductivity was compared.", "properties": {"density": {"bar": "met", "least_change_taken_as_resolved": "12%"}, "Young's modulus": {"bar": "missed, with an error in a change of 21% (23% among films), against a bar of 11% and 64% for predicting no change", "least_change_taken_as_resolved": "26%"}, "refractive index": {"bar": "missed, with an error in a change of 4.1% among films, against a bar of 3.5% and 19% for predicting no change", "least_change_taken_as_resolved": "7%"}, "dielectric constant κ": {"bar": "missed, with an error in a change of 37% (45% among films), against a bar of 15% and 90% for predicting no change", "least_change_taken_as_resolved": "57%"}, "Tauc gap": {"bar": "missed, with an error in a change of 23%, against a bar of 9% and 39% for predicting no change", "least_change_taken_as_resolved": "26%"}, "mean bond length": {"bar": "missed, with an error in a change of 2.7% among films, against a bar of 2% and 22% for predicting no change", "least_change_taken_as_resolved": "4%"}, "mean coordination number": {"bar": "missed, with an error in a change of 13% (15% among films), against a bar of 10% and 69% for predicting no change", "least_change_taken_as_resolved": "17%"}}}, "atoms_in_the_cell": {"Bi": 4, "La": 6, "O": 63, "Ta": 4, "Te": 19}, "density_g_per_cm3": 6.14, "youngs_modulus_gpa": 44.71, "mean_coordination": 4.97, "mean_bond_length_angstrom": 2.154, "formation_energy_ev_per_atom": -1.881, "bulk_modulus_gpa": 33.913, "shear_modulus_gpa": 17.461, "failures": [], "structure_from_the_learned_potential": {"cubic_cell_side_angstrom": 11.607, "positions_angstrom": {"Bi": [[9.345, 4.168, 0.634], [3.344, 3.583, 8.006], [6.996, 8.383, 1.164], [7.262, 4.501, 5.09]], "La": [[11.532, 5.268, 6.259], [4.182, 2.362, 4.017], [9.268, 10.554, 2.935], [5.039, 9.4, 4.385], [1.582, 4.971, 3.011], [5.167, 2.649, 11.105]], "O": [[10.253, 4.652, 8.092], [7.144, 2.824, 6.422], [1.068, 3.664, 7.844], [7.623, 9.494, 10.629], [3.394, 1.488, 6.058], [6.218, 10.266, 2.528], [0.881, 8.968, 2.342], [10.071, 10.603, 5.293], [9.387, 7.36, 10.526], [7.079, 7.255, 8.842], [8.927, 9.547, 7.613], [11.071, 3.865, 2.258], [3.065, 1.553, 0.069], [6.371, 10.38, 8.178], [8.242, 0.488, 1.25], [2.26, 5.431, 5.394], [9.489, 4.069, 4.933], [3.647, 1.663, 9.117], [4.16, 0.013, 3.467], [8.213, 4.943, 9.904], [6.16, 6.83, 11.547], [1.091, 6.444, 0.884], [1.848, 6.709, 9.738], [5.744, 7.179, 2.588], [0.178, 4.556, 10.422], [5.596, 1.539, 1.793], [8.66, 3.06, 2.346], [3.306, 10.107, 5.855], [7.222, 9.429, 5.477], [0.105, 7.338, 7.635], [7.584, 2.683, 11.324], [11.36, 11.526, 2.927], [11.272, 6.318, 4.023], [8.852, 5.883, 2.265], [4.846, 8.441, 9.491], [7.924, 0.635, 3.882], [5.803, 4.382, 0.976], [5.776, 3.495, 8.856], [10.746, 1.081, 7.606], [3.997, 4.663, 2.995], [3.76, 6.077, 7.628], [7.674, 5.125, 7.385], [9.288, 8.3, 3.617], [2.923, 7.025, 2.719], [6.383, 0.404, 10.627], [6.45, 2.974, 3.844], [10.098, 2.135, 11.529], [2.158, 2.251, 2.802], [3.584, 6.137, 0.282], [0.075, 9.898, 7.162], [1.092, 2.068, 10.046], [3.202, 4.274, 10.021], [1.941, 11.427, 1.392], [9.767, 9.465, 0.735], [3.55, 9.477, 2.358], [4.894, 4.445, 5.679], [5.654, 11.496, 5.816], [0.444, 3.473, 4.73], [4.022, 10.882, 9.955], [0.269, 8.96, 10.096], [1.823, 0.093, 7.85], [5.393, 9.492, 0.247], [1.966, 3.886, 0.809]], "Ta": [[4.821, 5.743, 1.699], [7.298, 1.777, 2.614], [5.797, 10.262, 10.071], [1.893, 5.274, 11.004]], "Te": [[1.448, 10.722, 3.054], [0.348, 0.171, 6.595], [7.407, 10.883, 6.644], [3.965, 11.517, 6.93], [4.625, 11.053, 1.662], [3.976, 6.087, 5.785], [5.474, 6.721, 9.759], [1.339, 8.265, 8.741], [10.271, 7.077, 2.573], [9.609, 9.267, 10.491], [10.483, 2.885, 3.814], [8.549, 1.074, 11.074], [2.359, 0.526, 9.954], [11.299, 3.177, 9.114], [10.155, 9.008, 6.297], [2.305, 8.046, 1.276], [7.545, 3.386, 8.216], [8.816, 6.317, 8.773], [1.447, 1.985, 1.077]]}}, "structure_relaxed_by_dft": {"cubic_cell_side_angstrom": 11.636, "positions_angstrom": {"Bi": [[9.441, 4.26, 0.633], [3.343, 3.583, 8.002], [7.032, 8.339, 1.172], [7.292, 4.544, 5.056]], "La": [[11.541, 5.286, 6.277], [4.28, 2.33, 4.027], [9.181, 10.607, 2.995], [5.105, 9.527, 4.474], [1.594, 4.966, 3.039], [5.163, 2.612, 11.116]], "O": [[10.274, 4.704, 8.141], [7.155, 2.842, 6.387], [1.066, 3.673, 7.882], [7.637, 9.489, 10.662], [3.452, 1.546, 6.12], [6.277, 10.24, 2.529], [0.955, 8.93, 2.331], [10.075, 10.695, 5.329], [9.386, 7.339, 10.567], [7.09, 7.21, 8.924], [8.945, 9.683, 7.678], [11.145, 3.888, 2.243], [3.033, 1.542, 0.06], [6.376, 10.431, 8.214], [8.361, 0.481, 1.226], [2.268, 5.422, 5.425], [9.5, 4.105, 4.94], [3.606, 1.683, 9.144], [4.25, 11.617, 3.5], [8.264, 4.89, 9.931], [6.125, 6.822, 11.571], [1.115, 6.461, 0.889], [1.828, 6.688, 9.749], [5.811, 7.093, 2.603], [0.174, 4.522, 10.478], [5.571, 1.568, 1.785], [8.766, 3.176, 2.387], [3.341, 10.215, 5.885], [7.317, 9.595, 5.514], [0.138, 7.332, 7.627], [7.567, 2.645, 0.029], [11.349, 11.415, 2.892], [11.308, 6.356, 4.04], [8.91, 5.964, 2.274], [4.892, 8.487, 9.508], [7.877, 0.771, 3.763], [5.707, 4.356, 0.932], [5.798, 3.441, 8.853], [10.816, 1.105, 7.623], [4.001, 4.645, 3.029], [3.795, 6.074, 7.621], [7.671, 5.129, 7.416], [9.345, 8.349, 3.651], [3.008, 6.994, 2.661], [6.474, 0.417, 10.646], [6.487, 3.098, 3.713], [10.104, 2.23, 11.489], [2.218, 2.26, 2.819], [3.568, 6.155, 0.263], [0.052, 9.951, 7.184], [1.048, 2.016, 10.073], [3.199, 4.263, 10.053], [1.966, 11.448, 1.451], [9.708, 9.378, 0.789], [3.603, 9.472, 2.384], [4.912, 4.457, 5.682], [5.677, 11.573, 5.902], [0.405, 3.525, 4.713], [4.08, 10.992, 10.066], [0.236, 8.908, 10.104], [1.849, 0.11, 7.854], [5.421, 9.504, 0.265], [1.972, 3.874, 0.825]], "Ta": [[4.792, 5.742, 1.718], [7.328, 1.897, 2.441], [5.825, 10.286, 10.125], [1.903, 5.264, 11.037]], "Te": [[1.419, 10.686, 3.062], [0.368, 0.18, 6.607], [7.427, 11.009, 6.742], [3.97, 11.595, 7.0], [4.654, 11.012, 1.697], [3.981, 6.081, 5.782], [5.46, 6.746, 9.785], [1.328, 8.244, 8.767], [10.33, 7.145, 2.597], [9.606, 9.243, 10.57], [10.473, 2.934, 3.79], [8.577, 1.126, 11.099], [2.351, 0.532, 9.987], [11.333, 3.173, 9.146], [10.125, 9.116, 6.341], [2.351, 8.027, 1.244], [7.55, 3.379, 8.181], [8.834, 6.281, 8.807], [1.47, 1.984, 1.124]]}}, "run_times": ["melt and quench on the learned potential PET-MAD-S 1.6 (with VASP's single points, to correct its pressure), 6 runs (96 to 99 atoms): 6,396 to 6,713 s each on 4 vCPUs (AMD EPYC).", "r²SCAN+rVV10 relaxation in VASP, 6 runs (96 to 99 atoms): 636 to 3,826 s each on 16 vCPUs (AMD EPYC, Intel Xeon).", "r²SCAN response to a field in VASP, with no result: 8,351 s on 16 vCPUs (AMD EPYC).", "r²SCAN+rVV10 elastic constants in VASP, 6 runs (96 to 99 atoms): 763 to 3,165 s each on 16 vCPUs (AMD EPYC, Intel Xeon).", "HSE06 levels in VASP, 4 runs (97 to 99 atoms): 274 to 541 s each on 16 vCPUs (AMD EPYC, Intel Xeon).", "r²SCAN optical spectrum in VASP, 4 runs (97 to 99 atoms): 1,179 to 1,538 s each on 16 vCPUs (AMD EPYC, Intel Xeon).", "r²SCAN response to a field in VASP, 3 runs (97 to 99 atoms): 1,901 to 3,458 s each on 16 vCPUs (AMD EPYC, Intel Xeon).", "r²SCAN+rVV10 force constants in VASP, 3 runs (97 to 99 atoms): 799 to 1,214 s each on 16 vCPUs (AMD EPYC).", "r²SCAN response to a field in VASP (again, by damped steps, as the Born charges had missed their sum rule) (99 atoms): 4,094 s on 16 vCPUs (AMD EPYC)."]}